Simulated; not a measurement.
{"formula": "Cs2KTbF6", "space_group": "I4/m", "property": "band gap", "method": {"name": "HSE06, without phonons or spin–orbit coupling", "program": "our DFT code"}, "notes": ["HSE06's band edges were sought on its k-mesh, at points where the ground state's bands lie at or near their edges, and where its own levels pointed to a narrower gap. So a place that symmetry doesn't fix is usually taken from those bands, and is only rough.", "Real 4f levels can lie within the gap, and absorb light below it.", "Coordinates of k are in the reciprocal axes of the conventional cell.", "The remaining notes are on the crystal's structure and ground state.", "Tb is calculated as trivalent, with its 4f electrons held in the core, so their moment and levels are left out. Its PAW file is pslibrary's, regenerated with an added f projector that was set by agreement with VASP."], "values": {"band_gap_eV": 8.71, "gap_type": "indirect", "valence_top_at": "near k = (0.17, 0, 0.94)", "conduction_bottom_at": "Γ", "least_direct_gap_eV": 8.77, "least_direct_gap_at": "Γ"}, "structure": {"cell": {"a": 6.652, "c": 9.549}, "sites": [["Cs", "4d", 0, 0.5, 0.25], ["K", "2a", 0, 0, 0], ["Tb", "2b", 0, 0, 0.5], ["F", "4e", 0, 0, 0.2708], ["F", "8h", 0.2306, 0.3118, 0]], "relaxed_in": "r²SCAN", "starting_structure": "a calculated one from the Open Quantum Materials Database"}, "ground_state": {"method": "r²SCAN", "program": "our DFT code", "energy_above_hull_meV_per_atom": 0, "band_gap_eV": 7.49, "magnetic_order_without_4f_moments": "none"}, "notes_on_the_results": {"notes": ["The remaining notes are on the crystal's structure and ground state.", "The crystal's relaxation began in space group P-1 with 10 atoms in the primitive cell, and ended within 0.03 Å of the higher symmetry of space group I4/m.", "Tb's filled 4f level can really lie above the anions' bands, and narrow the gap greatly. Tb₂O₃'s measured optical gap is 3.8 eV (quoted by Gillen et al., arXiv:1208.0503), while in our test HSE06 gave 5.1 with Tb's 4f shell frozen."], "on_the_method": {"known_error": "In our tests on 19 halides to which it gave over 6 eV, HSE06 was 2 eV narrower than the measured gap on average."}}, "run_times": {"this_property": ["Our DFT code, HSE06 single point with band energies (10 atoms, 3×3×3 k-mesh, bands at 9 k-points): 77 s on 16 vCPUs (Intel Xeon)."]}}